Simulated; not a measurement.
{"formula": "BaLaCrTiO6", "space_group": "Pmma", "property": "refractive index and optical absorption", "method": {"name": "r²SCAN+U by independent particles, moved to HSE06's gap, without excitons, local fields, phonons or spin–orbit coupling", "program": "dft", "known_error": "We have no test on magnets, and in our tests on 54 other crystals with direct gaps over 1.2 eV, it missed the refractive index measured below the gap by 3% on average."}, "notes": ["In a magnet one shift for all transitions is crude, and those within an ion's own shell, which colour many such crystals, are missing. r²SCAN+U misplaces the f levels of La, so the transitions from or to them are unreliable.", "The onsets share the error of HSE06's gap. In our tests on 44 magnetic insulators of 3d metals, HSE06 missed the measured gap, mostly an edge of absorption, by 0.7 eV on average, and was usually too wide.", "The remaining notes are on the crystal's structure and ground state.", "In our tests on oxides, the gap in r²SCAN with a U missed measured ones by 0.5 eV on average, and was about as often too wide as too narrow.", "r²SCAN+U can choose the wrong magnetic order, or give one to a crystal that really has none."], "structure": {"cell": {"a": 5.591, "b": 3.937, "c": 22.189}, "sites": [["Ba", "2e", 0.25, 0, 0.064], ["Ba", "2e", 0.25, 0, 0.8072], ["La", "2e", 0.25, 0, 0.3188], ["La", "2e", 0.25, 0, 0.5617], ["Cr", "2f", 0.25, 0.5, 0.4392], ["Cr", "2f", 0.25, 0.5, 0.6831], ["Ti", "2f", 0.25, 0.5, 0.1929], ["Ti", "2f", 0.25, 0.5, 0.9357], ["O", "2b", 0, 0.5, 0], ["O", "2d", 0, 0.5, 0.5], ["O", "2e", 0.25, 0, 0.1953], ["O", "2e", 0.25, 0, 0.4382], ["O", "2e", 0.25, 0, 0.6783], ["O", "2e", 0.25, 0, 0.9357], ["O", "4j", 0.0001, 0.5, 0.3778], ["O", "4j", 0.0006, 0.5, 0.8717], ["O", "4j", 0.0134, 0.5, 0.2566]], "relaxed_in": "r²SCAN+U (U = 1 eV on Cr and 1.4 eV on Ti)", "starting_structure": "a calculated one from the Materials Project"}, "values": {"refractive_index_at_long_wavelengths": 2.27, "electronic_permittivity": 5.15, "refractive_index_at_589_nm": 2.36, "refractive_index_at_589_nm_by_polarisation": {"along a": 2.36, "along b": 2.34, "along c": 2.38}, "birefringence_at_long_wavelengths": 0.021, "birefringence_at_589_nm": 0.035, "abbe_number": null, "onset_of_direct_absorption_at_1_per_μm_eV": 2.98, "onset_above_band_gap_eV": 0.5, "onset_of_direct_absorption_at_10_per_μm_eV": 4.4, "direct_absorption_at_589_nm_per_μm": 0, "efficiency_of_an_ideal_solar_cell_0.5_μm_thick_by_direct_absorption_percent": 5.8}, "ground_state": {"method": "r²SCAN+U", "program": "dft", "energy_above_hull_meV_per_atom": 22, "magnetic_order": "antiferromagnetic"}, "notes_on_the_results": {"notes": ["Every transition is moved up by 1.04 eV, which makes the least direct gap 2.49 eV, as in HSE06. That is also its band gap, to within 0.02 eV.", "The transition across r²SCAN+U's least direct gap is forbidden or nearly so: its Kane energy 2|p|²/m is under 0.01 eV. The first transition at that point whose mean Kane energy is 1 eV or more lies 2.13 eV higher.", "Direct absorption that is under 1 per μm, but can still matter in a thick piece, begins at the least direct gap of 2.49 eV.", "Some polarisation reaches 1 per μm at 2.79 eV, and at 3.13 eV all of them do, a spread of 0.34 eV. By axis, it is first reached at 2.81 eV along a, 3.13 eV along b and 2.79 eV along c. In between, the strongest absorption falls back to 0.68 per μm, at 2.92 eV.", "Up to 9 eV, the mean ε₂, smoothed by 0.1 eV, has a peak of 6.8 at 5.9 eV.", "The mean index rises by 0.0806 from 656 to 486 nm, for an Abbe number of 16.9, which doesn't count, since the crystal absorbs at or near those wavelengths.", "Sunlight (AM1.5G) offers 6.5 mA/cm² above the band gap of 2.48 eV, of which a film 500 nm thick on a mirror, with no reflection at its front, absorbs 2.9. With only the radiative loss of a perfect absorber with that gap, a film's efficiency would be 5.8%."]}, "run_times": {"this_property": ["HSE06 single point with band energies (80 atoms, 9 k-points, bands at 2 k-points, spin-polarised): 6.1 min on 32 vCPUs (Intel Xeon).", "r²SCAN+U single point with independent-particle optics (80 atoms, 40 k-points, 20-point k-mesh for the optics, 766 bands, k·p interpolation between the k-points, spin-polarised): 13 min on 16 vCPUs (Intel Xeon).", "r²SCAN+U single point with independent-particle optics (80 atoms, 40 k-points, 1 k-point for the optics, 315 empty bands, spin-polarised): 8.4 min on 16 vCPUs (Intel Xeon).", "Together these used 8.8 vCPU-hours."]}}